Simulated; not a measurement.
{"formula": "SrCaZnAsP", "space_group": "Cmc2_1", "property": "large polarons", "method": {"name": "r²SCAN, by Fröhlich's model and Feynman's solution of it, from the band masses, the Born charges and the vibrations at Γ", "program": "dft", "known_error": "In our tests on six simple semiconductors and halides, the electrons' coupling lay within 20% of the value that follows from measurements in five (listed by Devreese, arXiv:cond-mat/0004497) and was half of it in CuCl (whose measured phonon we took from memory), and holes, edges of d or f bands and compounds of Pb, Bi or Po weren't tested."}, "notes": ["Spin–orbit coupling is left out. Where an edge is made of the levels of As, other than s levels, it can change that carrier's mass severalfold, and the other values change with the mass.", "Masses are in electron masses, at the polar phonons' energy from each band edge, and α is the Fröhlich coupling. The model leaves out short-range forces, which can trap a carrier whatever its α.", "Here k is in the reciprocal vectors of the cell that is given.", "The remaining notes are on the crystal's structure and ground state.", "The gap in r²SCAN is typically 20 to 30% too narrow, by our tests."], "caution": "Some of these results are doubtful; see the notes after them.", "values": {"electron_frohlich_coupling": 0.781, "electron_polaron_binding_meV": 23, "electron_polaron_mass_m_e": 0.41, "hole_frohlich_coupling": 0.787, "hole_polaron_binding_meV": 23, "hole_polaron_mass_m_e": 0.57, "mean_longitudinal_polar_phonon_meV": 30}, "structure": {"cell": {"a": 4.223, "b": 16.565, "c": 6.88}, "sites": [["Sr", "4a", 0, 0.1988, 0], ["Ca", "4a", 0, 0.0244, 0.2975], ["Zn", "4a", 0, 0.4095, 0.1443], ["As", "4a", 0, 0.1642, 0.5471], ["P", "4a", 0, 0.443, 0.5058]], "relaxed_in": "r²SCAN", "starting_structure": "a calculated one from the Open Quantum Materials Database"}, "ground_state": {"method": "r²SCAN", "program": "dft", "energy_above_hull_meV_per_atom": 0, "magnetic_order": "none"}, "notes_on_the_results": {"notes": ["ε∞ is 8.68 and ε₀ is 16.3, and 1/ε∞ − 1/ε₀, as a mean over directions, is 0.0539. The longitudinal polar modes that screen most lie between 19 and 37 meV.", "Electrons, at the zone-boundary point k = (0, 1, 0): the conductivity mass is 0.35, and α uses ⟨√m⟩² = 0.43. Summed over the polar modes, α is 0.78, and with a mean phonon of 29 meV the length √(ħ/2mω) is 17.5 Å. The polaron is bound by 23.1 meV, and its mass is 0.41. With the band's anisotropy, the coupling adds to the polaron's mass, to first order, as α = 0.95 would in a round band. By direction and band, the masses run from about 0.16 to 1.0 or more, so one mass stands for them only roughly.", "Holes, at Γ: the conductivity mass is 0.49, and α uses ⟨√m⟩² = 0.44, over 2 bands. Summed over the polar modes, α is 0.79, and with a mean phonon of 29 meV the length √(ħ/2mω) is 17.1 Å. The polaron is bound by 23.4 meV, and its mass is 0.57. By direction and band, the masses run from about 0.14 to 0.99 or more, so one mass stands for them only roughly.", "Each band within 0.12 eV of an edge is calculated out to 0.4 Å⁻¹ from it, and interpolated smoothly between the calculated directions. The conductivity mass is from the carriers' mean squared speed in those bands, by Boltzmann's weights. Their kT is set to two fifths of the phonons' energy, so that a parabolic band's current would be carried at that energy.", "For the coupling and the range of masses, a band is taken as a parabola in each direction, which understates α and the polaron's mass where it flattens further out. Where it doesn't reach the phonons' energy, the parabola is fitted where it comes nearest to that, and is rough. In the coupling, a split-off band counts by its Boltzmann factor at 300 K, or is left out if it's over 0.04 eV away and flat in some direction. A polaron's mass is the conductivity mass times the factor that Feynman's whole solution gives for the ellipsoid that best fits its band.", "With so narrow a calculated gap, ε∞ and a light band's mass can be far off, and the polarons' values with them."]}, "run_times": {"this_property": ["r²SCAN DFPT Γ-point phonons, permittivity and Born charges with their ground state (10 atoms, 135 k-points, further k-points of its own for the field's response): 58 s on 16 vCPUs (AMD EPYC).", "r²SCAN single point with band energies, 2 runs (10 atoms, 48 k-points, bands at 56 k-points): 41 to 42 s each on 4 vCPUs (Intel Xeon).", "Together these used 21 vCPU-minutes."]}}